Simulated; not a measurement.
{"formula": "CsAgTe2", "space_group": "C2/m", "property": "spin–orbit splittings at the band edges", "method": {"name": "r²SCAN with spin–orbit coupling", "program": "dft", "known_error": "In our tests on 11 semiconductors with no atom heavier than tellurium, r²SCAN's split-off energies were typically 5% under the measured ones (in Carrier and Wei, arXiv:cond-mat/0403409), while its gaps are usually too narrow, and its spin splittings have had only one test against measurement (Sakano et al., arXiv:1205.3005)."}, "notes": ["The bands, and so the gap, were made self-consistent with spin–orbit coupling, with no atom moved.", "The crystal has an inversion, which with time reversal keeps every level twofold, so no band's spins are split.", "Coordinates of k are in the reciprocal axes of the conventional cell.", "The remaining notes are on the crystal's structure and ground state.", "r²SCAN+rVV10 puts Cu's and Ag's filled d levels too high, so such a compound's gap is typically 0.6 to 1.1 eV too narrow, and can close.", "With spin–orbit coupling a gap in r²SCAN+rVV10 is usually too narrow, so it needn't be nearer the real one than the gap without."], "caution": "Some of these results are doubtful; see the notes after them.", "structure": {"cell": {"a": 10.73, "b": 7.267, "c": 7.527, "beta": 96.12}, "sites": [["Cs", "4i", 0.2197, 0, 0.6982], ["Ag", "4g", 0, 0.2998, 0], ["Te", "4i", 0.1319, 0, 0.179], ["Te", "4i", 0.3929, 0, 0.2716]], "relaxed_in": "r²SCAN+rVV10", "starting_structure": "a calculated one from the Alexandria database"}, "values": {"r²SCAN_gap_without_the_coupling_eV": 0.42, "r²SCAN_gap_with_the_coupling_eV": 0.31, "valence_top_at": "zone-boundary point k = (1, 0, 0)", "conduction_bottom_at": "near k = (0.67, 0.01, 0.27)", "valence_spin_splitting_meV": 0, "valence_spin_splitting_coefficient_α_eV_Å": 0, "conduction_spin_splitting_meV": 0, "conduction_spin_splitting_coefficient_α_eV_Å": 0}, "ground_state": {"method": "r²SCAN+rVV10", "program": "dft", "energy_above_hull_meV_per_atom": 20, "magnetic_order": "none"}, "notes_on_the_results": {"notes": ["In so narrow a gap the coupling may have inverted the bands, which this calculation doesn't check.", "Without the coupling, neither edge is a threefold level that lies clear of the other bands, so no split-off energy is given."]}, "run_times": {"this_property": ["r²SCAN single point, 2 runs (8 atoms): 8 s (36 k-points) and 12 s (144 k-points) on 4 vCPUs.", "r²SCAN single point with band energies, 4 runs (8 atoms, 84 k-points): from 8 s (bands at 16 k-points) to 61 s (bands at 115 k-points) on 4 vCPUs, summing to 1.7 min.", "r²SCAN+SOC single point with band energies (8 atoms, 48 k-points, with a search for the band edges over many further k-points): 18 s on 16 vCPUs (Intel Xeon).", "Together these used 13 vCPU-minutes."]}}